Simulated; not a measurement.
{"what": "The passage of one Hf atom through monolayer 1T-ZrS₂ with two S vacancies, one in each face and as close as they can be.", "series": ["Metals through monolayer 1T-ZrS₂ with two S vacancies, one in each face and as close as they can be (the metal changes)", "Hf through openings in monolayer 1T-ZrS₂ (the opening changes)", "Hf through sheets with two chalcogen vacancies, one in each face and as close as they can be (the sheet changes)"], "method": "Plane-wave PAW DFT in our DFT code, with a smooth cutoff about 330 eV, Gaussian smearing of 0.01 eV, a dipole correction and a search for lower electronic states at each minimum and top. Structures, and every value that names no other method, are from r²SCAN+rVV10 on Γ alone, at its own lattice constant. The values of HSE06+rVV10, rev-vdW-DF2, RPBE are single points at those structures, and not their own minima or saddles. HSE06's rVV10 has our DFT code's own fitted damping. RPBE has no dispersion. Each value under energies includes the change that r²SCAN+rVV10 gave on a Γ-centred 3×3 k-mesh. The periodic cell is neutral, with one guest, and the sheet free-standing, with no substrate, metal film or field. Energies are static, with no zero-point or thermal terms, and with collinear spin and no spin–orbit coupling.", "search": "The learned potential PET-MAD-S 1.6 proposed the structures: it dropped the atom on up to ten spots of each face (or of one, where they're alike) and put it at 16 random places in the sheet, all within 3.4 Å of the defect's middle, and relaxed 15 ways through, of which 3 had their minima relaxed in DFT. The minima and tops given here were then relaxed in r²SCAN+rVV10, with every atom free and the cell fixed, the tops by a climbing elastic band. The atom was also dropped into the widest channel in r²SCAN+rVV10 itself. The path is the lowest over all those hops, which may be joined through copies by symmetry. Hops that looked far lower than the highest weren't climbed. No path was tried on which the atom stays behind in place of one of the sheet's, so a lower route may exist. Bands were split at their relaxed dips, which then count as stops. The landings and the path were chosen on the coarser k-mesh. In choosing the deepest minimum, one more within 0.15 eV of the lowest was also compared on the finer one.", "lab_check": "The barriers are unchecked, as we found no measured one for a metal's passage through a known opening. Against related measurements, mostly on supported sheets or bulk crystals, r²SCAN+rVV10 missed two of our marks. Taking a top under the free atom's energy plus 0.3 eV as passable, it gave 4 of 5 reported outcomes (3 of them inferred with DFT's help), but not the only one that was blocked, Au at bilayer silica. For K on graphene it gave a binding 46% (0.46 eV) stronger, and a height just over 7% lower, than those on graphite, against marks of 25% and 7%. It met our marks on 6 bond lengths in graphene's holes (1.2% off on average; 4 are EXAFS fits of N-doped carbon powders) and on adatoms' sites and magnetism (5 of 6 right, but not Co's site).", "known_errors": "The search can miss a lower path or minimum. A second one, with other random starts and twice the effort, moved 5 of 58 random cases' barriers by over 0.1 eV: one down by 0.4 eV (53%), and four up by 8 to 14%. Another learned potential led DFT to a barrier over 0.1 eV lower in 2 of 27 (by 4 to 5%), and to such a deeper minimum in 1 of 28 (by 7% of its binding). Cells about twice as large moved 10 barriers by 0.05 eV on average (1.5% of their mean, but 45% of the smallest), and their binding energies by up to 7%, though the cases that depend most on the k-mesh weren't among them. In 4 cases VASP, on the same structures, differed by up to 0.02 eV in the barrier (at most 8%) and up to 0.13 eV in the binding energy (29% of that one).", "definitions": "A minimum counts if the guest has pulled none of the sheet's atoms from its place and lies within 4.2 Å of the defect's axis, or else only where no other was found. A landing is the lowest such one that an atom dropped from that side relaxed into, which can lie within the sheet, or at which the proposed paths stopped at over 1.9 Å from the middle on that side, if the way from there has the same top. A barrier is the path's top over that landing, so it leaves out the energy to get away again afterwards. The binding energy is the free atom's and the empty sheet's, less that of the deepest minimum that counts, which needn't lie on the path. A height is over the sheet's middle plane, as that lies about the atom. The solid metal is hcp Hf. A stop at which one of the sheet's atoms has crossed to the other face is no landing.", "empty_sheet": {"cell": "Zr16S30", "unstrained_lattice_constant_A": 3.678, "faces_are_alike": true, "widest_straight_channel_radius_to_the_nuclei_A": 2.24, "cell_moment_muB": {"r²SCAN+rVV10": 2.0, "HSE06+rVV10": 2.0, "rev-vdW-DF2": 2.0, "RPBE": 2.0}, "about_the_moments": "On the finer k-mesh r²SCAN+rVV10 gives the cell 2.22 μB, so these moments, and the splitting of any levels, come partly from the coarser one.", "highest_filled_and_lowest_empty_level_from_the_upper_vacuum_eV": {"r²SCAN+rVV10": [-5.22, -5.12], "HSE06+rVV10": [-5.25, -4.98]}, "about": "This is the lowest form that was found from starts near the plain cut. One whose atoms have hopped to other sites could be lower.", "largest_move_as_the_opening_relaxed_A": 0.41}, "free_atom_moment_muB": {"r²SCAN+rVV10": 2.0, "HSE06+rVV10": 2.0, "rev-vdW-DF2": 2.0, "RPBE": 2.0}, "outcome": "In r²SCAN+rVV10 the cell's moment is 2 μB at the upper landing and 0 at the top, so the barrier assumes that the spin changes freely on the way.", "energies": {"barrier_from_above_eV": {"HSE06+rVV10": 1.4, "rev-vdW-DF2": 1.58, "RPBE": 1.83}, "top_over_the_free_atom_eV": {"r²SCAN+rVV10": -4.15, "HSE06+rVV10": -4.29, "rev-vdW-DF2": -4.14, "RPBE": -3.31}, "top_over_the_deepest_minimum_eV": {"HSE06+rVV10": 1.59, "rev-vdW-DF2": 1.56, "RPBE": 1.71}, "deepest_minimum_over_an_adatom_on_the_perfect_sheet_eV": {"HSE06+rVV10": -0.49, "rev-vdW-DF2": -0.09, "RPBE": -0.05}, "top_over_an_adatom_on_the_perfect_sheet_eV": {"HSE06+rVV10": 1.1, "rev-vdW-DF2": 1.47, "RPBE": 1.66}}, "rates": {"about": "log₁₀ of the passages a second of an atom at the upper landing, by Arrhenius's law with an assumed, and not calculated, attempt frequency of 10¹³ per second. It leaves out getting away on the far side, and the atom's leaving by easier ways.", "at_100_C": {"r²SCAN+rVV10": -7.1, "HSE06+rVV10": -5.9, "rev-vdW-DF2": -8.3, "RPBE": -11.7, "spread_in_decades": 5.8}, "at_400_C": {"r²SCAN+rVV10": 1.8, "HSE06+rVV10": 2.5, "rev-vdW-DF2": 1.2, "RPBE": -0.7, "spread_in_decades": 3.2}}, "landing_from_above": {"height_A": 2.19, "nearest_neighbours_A": {"S": [2.38, 2.47, 2.58], "Zr": [2.9, 3.01, 3.44]}, "guest_hirshfeld_moment_muB": 0.04, "guest_bader_charge_e": 1.24, "sheet_bonds_opened": ["S–Zr from 2.64 to 4.38 Å", "S–Zr from 2.64 to 4.49 Å"], "sheet_bonds_made": ["S–Zr from 4.62 to 2.71 Å", "S–Zr from 4.62 to 2.71 Å"], "largest_move_of_a_sheet_atom_A": 1.73, "cell_moment_muB": {"r²SCAN+rVV10": 2.0, "HSE06+rVV10": 2.0, "rev-vdW-DF2": 2.0, "RPBE": 2.0}, "highest_filled_and_lowest_empty_level_from_the_upper_vacuum_eV": {"r²SCAN+rVV10": [-5.16, -4.96], "HSE06+rVV10": [-5.25, -4.84]}}, "deepest_minimum": {"height_A": -2.23, "nearest_neighbours_A": {"S": [2.38, 2.39, 2.4], "Zr": [3.01, 3.06, 3.1]}, "guest_hirshfeld_moment_muB": 0.09, "guest_bader_charge_e": 1.24, "sheet_bonds_opened": ["S–Zr from 2.64 to 4.68 Å"], "sheet_bonds_made": ["S–Zr from 4.62 to 2.65 Å"], "largest_move_of_a_sheet_atom_A": 3.44, "cell_moment_muB": {"r²SCAN+rVV10": 2.0, "HSE06+rVV10": 2.0, "rev-vdW-DF2": 2.0, "RPBE": 2.0}, "highest_filled_and_lowest_empty_level_from_the_upper_vacuum_eV": {"r²SCAN+rVV10": [-5.27, -5.07], "HSE06+rVV10": [-5.36, -4.94]}}, "top_of_the_path": {"nearest_neighbours_A": {"S": [2.44, 2.49, 2.51], "Zr": [2.96, 3.06, 3.09]}, "guest_hirshfeld_moment_muB": 0.63, "guest_bader_charge_e": 1.14, "sheet_bonds_made": ["S–Zr from 4.22 to 2.70 Å"], "largest_move_of_a_sheet_atom_A": 1.67, "cell_moment_muB": {"r²SCAN+rVV10": 0.0, "HSE06+rVV10": 2.0, "rev-vdW-DF2": 0.0, "RPBE": 0.0}, "highest_filled_and_lowest_empty_level_from_the_upper_vacuum_eV": {"r²SCAN+rVV10": [-5.18, -5.03], "HSE06+rVV10": [-5.33, -4.94]}, "energy_of_bending_the_sheet_alone_eV": 1.67}, "lower_minimum_with_an_atom_of_the_sheet_out_of_its_place": {"under_the_deepest_that_counts_eV": 0.48, "height_A": 2.45, "from_the_axis_A": 2.9, "nearest_neighbours_A": {"S": [2.38, 2.38, 2.39], "Zr": [3.02, 3.09, 3.14]}, "sheet_bonds_opened": ["S–Zr from 2.58 to 4.86 Å", "S–Zr from 2.60 to 6.27 Å"], "sheet_bonds_made": ["S–Zr from 5.93 to 2.70 Å", "S–Zr from 4.45 to 2.59 Å"]}, "lower_minimum_away_from_the_opening": {"under_the_deepest_that_counts_eV": 0.79, "height_A": 2.43, "from_the_axis_A": 4.82, "nearest_neighbours_A": {"S": [2.37, 2.39, 2.41], "Zr": [3.0, 3.13, 3.21]}, "sheet_bonds_opened": ["S–Zr from 2.64 to 4.33 Å"], "sheet_bonds_made": ["S–Zr from 4.62 to 2.59 Å"]}, "path": {"about": "From above to below, in r²SCAN+rVV10, without the finer mesh. Energies count from the landing from above, and the images' include the smearing's entropy.", "steps": [{"minimum_eV": 0.0, "height_A": 2.19, "nearest_neighbours_A": {"S": [2.38, 2.47, 2.58], "Zr": [2.9, 3.01, 3.44]}}, {"hop": "not climbed, as it looked far lower than the highest"}, {"minimum_eV": 0.39, "height_A": 2.3, "nearest_neighbours_A": {"S": [2.41, 2.42], "Zr": [2.9, 3.0, 3.32]}}, {"hop": "climbed", "top_eV": 0.92, "images_height_A": [2.3, 2.14, 2.04, 1.86, 1.87, 1.96], "images_eV": [0.39, 0.61, 0.92, 0.76, 0.49, 0.41], "images_cell_moment_muB": [0.0, 0.0, 0.0, 0.0, 0.0, 0.0]}, {"minimum_eV": 0.4, "height_A": 1.96, "nearest_neighbours_A": {"S": [2.42, 2.42], "Zr": [2.97, 2.97, 3.28]}}, {"hop": "climbed", "top_eV": 1.29, "images_height_A": [1.96, 1.87, 1.91, 1.83, 1.46, 1.41, 1.16, 0.49, 0.31], "images_eV": [0.41, 0.78, 0.97, 1.29, 1.15, 0.7, 0.65, 0.42, 0.35], "images_cell_moment_muB": [0.0, 0.0, 0.0, 2.0, 2.0, 2.0, 2.0, 2.0, 2.0]}, {"minimum_eV": 0.35, "height_A": 0.31, "nearest_neighbours_A": {"S": [2.37, 2.45, 2.5, 2.6], "Zr": [3.02, 3.19, 3.29, 3.63]}}, {"hop": "climbed", "top_eV": 0.54, "images_height_A": [0.31, 0.15, -0.13, -0.22, -0.2], "images_eV": [0.35, 0.39, 0.54, 0.36, 0.28], "images_cell_moment_muB": [2.0, 2.0, 2.0, 2.0, 2.0]}, {"minimum_eV": 0.28, "height_A": -0.2, "nearest_neighbours_A": {"S": [2.35, 2.56, 2.58, 2.58, 2.63], "Zr": [3.05, 3.27, 3.27, 3.68]}}, {"hop": "climbed", "top_eV": 1.57, "images_height_A": [-0.2, -0.18, -0.17, 0.21, -0.43, -1.41, -1.78, -2.05, -2.23], "images_eV": [0.28, 0.88, 0.84, 1.03, 1.57, 1.15, 0.94, 0.28, -0.13], "images_cell_moment_muB": [2.0, 2.0, 2.0, 2.0, 2.0, 2.0, 2.0, 2.0, 2.0]}, {"minimum_eV": -0.13, "height_A": -2.23, "nearest_neighbours_A": {"S": [2.38, 2.39, 2.4], "Zr": [3.01, 3.06, 3.1]}}, {"hop": "climbed", "top_eV": 1.32, "images_height_A": [-2.23, -2.14, -1.96, -1.56, -1.8, -2.16, -2.03, -1.96], "images_eV": [-0.13, -0.01, 0.39, 0.75, 1.32, 0.92, 0.94, 0.41], "images_cell_moment_muB": [2.0, 2.0, 0.0, 0.0, 0.0, 0.0, 0.0, 0.0]}, {"minimum_eV": 0.4, "height_A": -1.96, "nearest_neighbours_A": {"S": [2.42, 2.42], "Zr": [2.97, 2.97, 3.28]}}, {"hop": "a copy of another by symmetry", "top_eV": 0.92, "images_height_A": [-1.96, -1.87, -1.86, -2.04, -2.14, -2.3], "images_eV": [0.41, 0.49, 0.76, 0.92, 0.61, 0.39], "images_cell_moment_muB": [0.0, 0.0, 0.0, 0.0, 0.0, 0.0]}, {"minimum_eV": 0.39, "height_A": -2.3, "nearest_neighbours_A": {"S": [2.41, 2.42], "Zr": [2.9, 3.0, 3.32]}}, {"hop": "not climbed, as it looked far lower than the highest"}, {"minimum_eV": 0.0, "height_A": -2.19, "nearest_neighbours_A": {"S": [2.38, 2.47, 2.58], "Zr": [2.9, 3.01, 3.44]}}], "crosses_this_far_from_the_axis_A": 0.9, "higher_paths_tops_eV": [1.69]}, "structures": {"about": "Cartesian positions in Å, from r²SCAN+rVV10, of the guest and of 24 of the sheet's atoms about its way.", "cell": [[14.714, 0.0, 0.0], [-7.357, 12.742, 0.0], [0.0, 0.0, 17.0]], "empty": ["Zr -1.08 1.88 0.00", "Zr -2.81 4.87 0.00", "S -0.90 3.76 1.49", "S -2.80 2.66 -1.49", "Zr 1.08 -1.88 0.00", "S 2.80 -2.66 1.49", "S 0.90 -3.76 -1.49", "Zr 3.03 1.75 -0.27", "S 4.54 0.57 1.35", "S 2.62 -0.50 -1.39", "Zr 0.93 4.80 -0.05", "S 2.76 3.65 1.35", "S 0.88 2.52 -1.39", "S -0.93 5.82 -1.49", "Zr 4.62 -1.59 -0.05", "S 4.75 2.74 -1.58", "S -4.75 -2.74 1.58", "Zr -4.62 1.59 0.05", "S -2.62 0.50 1.38", "S -4.54 -0.57 -1.35", "Zr -0.93 -4.80 0.05", "Zr -3.03 -1.75 0.27", "S -0.88 -2.52 1.39", "S -2.76 -3.65 -1.35"], "landing_from_above": ["Hf 0.67 2.05 1.75", "Zr -0.61 1.83 -0.84", "Zr -2.80 4.82 -0.30", "S -0.95 3.65 1.06", "S -2.86 2.64 -1.68", "Zr 0.82 -1.79 0.44", "S 2.83 -2.57 1.56", "S 0.79 -3.65 -1.13", "Zr 2.62 1.76 -0.52", "S 4.24 0.51 1.10", "S 1.18 -0.12 -1.42", "Zr 0.94 4.84 -0.24", "S 2.59 3.55 1.36", "S 1.07 3.09 -2.13", "S -0.96 6.01 -1.66", "Zr 4.91 -1.75 0.21", "S 4.66 2.78 -1.64", "S -4.67 -2.74 1.84", "Zr -4.88 1.76 -0.27", "S -0.95 0.13 1.15", "S -4.17 -0.55 -0.98", "Zr -0.98 -4.96 0.34", "Zr -2.79 -1.87 0.64", "S -0.86 -2.95 1.94", "S -2.67 -3.59 -1.05"], "deepest_minimum": ["Hf 0.94 0.54 -2.30", "Zr -0.79 1.80 -0.19", "Zr -2.80 4.83 0.12", "S -0.94 3.61 1.50", "S -2.79 2.65 -1.39", "Zr 0.90 -1.65 -0.11", "S 2.66 -2.59 1.51", "S 0.89 -3.74 -1.42", "Zr 2.78 1.65 -0.12", "S 4.47 0.56 1.52", "S 2.88 -0.61 -1.54", "Zr 0.89 4.77 0.08", "S 2.68 3.63 1.51", "S 0.94 2.86 -1.65", "S -0.98 5.88 -1.34", "Zr 4.54 -1.57 0.10", "S 4.58 2.74 -1.43", "S -4.53 -2.59 1.49", "Zr -4.92 1.77 -0.19", "S -1.05 -0.52 -1.50", "S -4.58 -0.46 -1.30", "Zr -0.92 -4.80 0.16", "Zr -2.77 -1.83 -0.14", "S -0.96 -2.51 1.47", "S -2.77 -3.84 -1.44"], "top_of_the_path": ["Hf 0.29 0.51 -0.36", "Zr -1.30 2.98 -1.24", "Zr -3.02 4.92 0.01", "S -0.99 3.63 1.18", "S -3.51 3.22 -2.22", "Zr 1.08 -2.12 0.75", "S 3.08 -2.83 1.97", "S 0.90 -3.68 -1.09", "Zr 3.08 1.72 0.17", "S 4.73 0.52 1.61", "S 2.46 -0.62 -0.83", "Zr 1.00 4.74 0.13", "S 2.79 3.69 1.64", "S 1.20 2.57 -1.45", "S -0.93 5.64 -1.47", "Zr 4.61 -1.72 0.28", "S 4.68 2.68 -1.36", "S -4.59 -2.60 1.34", "Zr -4.59 1.68 -0.56", "S -2.11 0.78 -0.02", "S -4.61 -0.69 -1.67", "Zr -0.92 -4.86 0.27", "Zr -2.85 -1.73 -0.10", "S -1.15 -2.63 1.66", "S -2.65 -3.76 -1.42"]}, "run_times": ["relaxation with r²SCAN+rVV10 in our DFT code (3 atoms): 7 s on 8 vCPUs (AMD EPYC).", "starting structures, relaxed by the learned potential PET-MAD-S 1.6 (46 atoms): 48 s on 4 vCPUs (AMD EPYC).", "r²SCAN+rVV10 relaxations in our DFT code, with searches for lower electronic states, 39 runs (46 to 47 atoms): 128 to 941 s each on 16 vCPUs (AMD EPYC, Intel Xeon).", "a search for resting places and paths, by the learned potential PET-MAD-S 1.6 (47 atoms): 878 s on 8 vCPUs (Intel Xeon).", "r²SCAN+rVV10 climbing elastic band in our DFT code, with a search for lower electronic states at its top, 15 runs (47 atoms): 565 to 2,481 s each on 16 vCPUs (AMD EPYC, Intel Xeon).", "single points in our DFT code, with searches for lower electronic states, by r²SCAN+rVV10, rev-vdW-DF2, RPBE, 6 runs (1 to 47 atoms): 61 to 2,987 s each on 16 vCPUs (AMD EPYC, AMD EPYC 9755, Intel Xeon).", "HSE06+rVV10 single point in our DFT code, started from r²SCAN+rVV10's, with searches for lower electronic states, 3 runs (47 atoms): 35 to 52 s each on one H100.", "single points in our DFT code, with searches for lower electronic states, by r²SCAN+rVV10 (46 atoms): 132 s on 16 vCPUs (Intel Xeon).", "HSE06+rVV10 single point in our DFT code, started from r²SCAN+rVV10's, with searches for lower electronic states, 2 runs (1 to 46 atoms): 17 to 54 s each on one H200.", "r²SCAN+rVV10 relaxation of the solid metal in our DFT code (2 atoms): 21 s on 8 vCPUs (AMD EPYC)."]}